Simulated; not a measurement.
{"fragment": "Al(Me-amd)I", "formula": "AlC4H9N2I", "abbreviations": {"Me-amd": "N,N'-dimethylacetamidinate, C4H9N2"}, "face": "Ni₂Al₃(10-11)", "about": "Part of a network of reactions for the thermal atomic layer deposition of Ni2Al3 on itself. The slab was cut from the crystal at rev-vdW-DF2's lattice (a = 4.023, c = 4.895 Å), and is 8.5 Å thick, with its lowest 56% of atoms held and Al outermost. In rev-vdW-DF2 it had the lowest surface energy of 27 endings of 9 low-index faces that aren't polar, each in its smallest cell, at chemical potentials midway between those of the film's equilibria with its two neighbouring solids. In rev-vdW-DF2's tests of this slab with Cl, CO and an adatom, a finer k-mesh than the energies' moved an energy of adsorption by up to 0.01 eV (0.9%), a wider cell (where the site was the same) by 0.01 eV (0.9%), and more held layers by 0.04 eV (2.9%), where the percentages are of those energies' mean size.", "method": "Plane-wave PAW DFT. rev-vdW-DF2 made the structures and vibrations, from starts that learned potentials proposed, and r²SCAN+rVV10, optB88-vdW and RPBE are single points on those structures. optB88-vdW is close kin to rev-vdW-DF2, so their agreement shows little, and RPBE has no dispersion, so it binds large fragments too weakly. A star marks what is adsorbed. Each fragment is alone in its cell on a clean face, where a film that grows is crowded and rough. Energies are electronic, with no zero-point energy unless they say so. The slab is Al60Ni30, with its lowest 50 atoms held, in a cell of 1.21 nm² by 27.5 Å, with a dipole correction. Its k-mesh is 2×2 shifted for structures and 3×3 for energies, which are extrapolated from a Gaussian smearing of 0.2 eV. Each energy had a search for lower electronic states. rev-vdW-DF2's also tested for a magnet, and the other methods have spin only where it found one. Free molecules and solids were relaxed in rev-vdW-DF2 too, in cells and meshes of their own, and each method has one cutoff for them and the slab. Atoms count as bonded within 1.22 times the sum of their covalent radii plus 0.1 Å, and hollows of different stacking aren't told apart. Wavenumbers are with the slab held still, so by the reduced mass the stretch of a bond to one of its atoms is too low, by up to about half where that atom is much the lighter.", "search": "The learned potential PET-MAD relaxed 112 starts, which were made by docking it at random sites. It then tried 96 changes to the lowest. Another learned potential relaxed 144 more starts. DFT relaxed 5 of the proposed structures.", "known_errors": ["Against 9 binding energies of H, O and small molecules on Ru, Rh and Ir, derived from measurements, the mean absolute error was 0.33 eV (29% of the mean size) in rev-vdW-DF2, 0.49 (43%) in r²SCAN+rVV10, 0.33 (29%) in optB88-vdW and 0.29 (25%) in RPBE. In rev-vdW-DF2, all of them were too strong. RPBE's error is mostly that of NH₃ and two alkanes, which it binds too weakly or not at all. In rev-vdW-DF2, 7 differences between them of over 0.2 eV (0.61 on average) were 25% off, and 100% had the right sign. So rev-vdW-DF2 missed our pass mark (0.2 eV and 25%, with differences under 50% off and 85% right in sign). Trends between faces are barely tested. No measured case had a halogen, a precursor or a large ligand, or was on Mo or a compound.", "In all 26 whole reactions that were checked against tabulated enthalpies (of metal halides, carbonyls and RuO₄), all four methods put the way from the gaseous precursor to the film too far uphill, by a mean 1.6 to 1.9 eV a molecule (47% to 57% of the mean size). Their spread doesn't show this error, and how it's shared among the steps is unknown.", "A random 75 early fragments were searched again, about three times as hard and from another seed. In rev-vdW-DF2 that found a state over 0.1 eV lower (3% of a mean formation energy) in 6 of them, by at most 0.8 eV. The larger ones among them had had about 50 to 65 starts on PET-MAD, where later ones have 112."], "first_starts_that_became_something_else_on_PET-MAD": {"Al(Me-amd)* + I*": 15}, "formation_energy_eV": {"reaction": "Al(solid) + 4 CH4(g) + 2 NH3(g) + HI(g) → Al(Me-amd)I* + 7 H2(g)", "rev-vdW-DF2": -0.04, "r²SCAN+rVV10": 0.38, "optB88-vdW": -0.44, "RPBE": 2.39, "range": "2.83 eV, 348% of their mean size (0.82 eV without RPBE)", "signs": "differ"}, "in_rev-vdW-DF2": {"bonded": "Al to 3 Al; N to 1 Al (×2); C to 1 Al", "bonds_to_the_slab_Å": {"Al1–Al(s)": [2.52, 3.04, 3.04], "N6–Al(s)": [2.0], "C7–Al(s)": [2.05], "N12–Al(s)": [2.0]}, "own_bonds_Å": {"Al1–N6": 1.95, "C2–N6": 1.48, "Al1–C7": 2.5, "N6–C7": 1.55, "C7–C8": 1.52, "Al1–N12": 1.95, "C7–N12": 1.55, "N12–C13": 1.48, "Al1–I17": 2.54}, "bader_charge_e": "not given, as its basins were doubtful", "work_function_eV": {"clean": 3.87, "with_it": 4.11}, "largest_move_of_a_slab_atom_Å": 0.31, "poses_and_their_eV_above_it_on_the_structures_mesh": [["Al to 3 Al; N to 1 Al (×2); C to 1 Al", 0.0], ["Al to 3 Al; N to 1 Al (×2); C to 1 Al", 0.02], ["Al to 3 Al; N to 1 Al (×2); C to 1 Al", 0.09], ["Al to 4 Al; N to 1 Al; C to 1 Al; N to 2 Al", 0.44]], "structure_Å": "Al1 0.00 0.00 2.28; C2 -2.90 -0.39 3.00; H3 -3.82 -0.95 2.76; H4 -3.13 0.69 2.94; H5 -2.61 -0.61 4.04; N6 -1.82 -0.68 2.04; C7 -1.28 -2.14 1.99; C8 -1.78 -2.98 3.15; H9 -2.87 -3.09 3.08; H10 -1.36 -3.99 3.08; H11 -1.54 -2.57 4.14; N12 0.26 -1.92 2.04; C13 1.03 -2.74 3.00; H14 0.97 -3.81 2.77; H15 0.70 -2.58 4.04; H16 2.09 -2.44 2.94; I17 0.54 0.91 4.59; Al(s) 0.45 0.75 -0.08; Al(s) 1.03 -1.96 0.19; Al(s) -2.21 -0.02 0.19; Al(s) -1.70 -2.85 0.12"}, "run_times": ["a search for a fragment's poses with the learned potential PET-MAD (107 atoms): 1,629 s on 16 vCPUs (Intel Xeon).", "relaxations with a learned potential, and not DFT (107 atoms): 26 s on one shared H100.", "rev-vdW-DF2 relaxation of a slab, 6 runs (90 to 107 atoms): 31 to 186 s each on 16 vCPUs (AMD EPYC, Intel Xeon).", "rev-vdW-DF2 single point on a slab, with a search for lower electronic states, 3 runs (90 to 107 atoms): 22 to 587 s each on 16 vCPUs (AMD EPYC, Intel Xeon).", "r²SCAN+rVV10 single point on a slab, with a search for lower electronic states, 2 runs (90 to 107 atoms): 209 to 363 s each on 16 vCPUs (Intel Xeon).", "optB88-vdW single point on a slab, with a search for lower electronic states, 2 runs (90 to 107 atoms): 76 to 123 s each on 16 vCPUs (Intel Xeon).", "RPBE single point on a slab, with a search for lower electronic states, 2 runs (90 to 107 atoms): 66 to 205 s each on 16 vCPUs (AMD EPYC, Intel Xeon).", "rev-vdW-DF2 force constants of an adsorbate by finite differences in the DFT code, 3 runs (107 atoms): 378 to 794 s each on 16 vCPUs (AMD EPYC)."]}